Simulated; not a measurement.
{"formula": "Sc4NiAu3", "space_group": "P4/mmm", "property": "Mössbauer parameters", "of": {"nucleus": "197Au"}, "method": {"name": "r²SCAN", "program": "dft", "known_error": "Those of linear gold(I) were 11 to 38% too small, and those of square-planar gold(III) up to 1.9 mm/s off, most of all where the measured one is near zero."}, "notes": ["Spin–orbit coupling is left out, which can move the gradients at and beside Au. In our tests it moved some heavy elements' by next to nothing, and Bi's in Bi₂Se₃ by over half.", "The line was fitted to shifts from −1.47 to +2.45 mm/s, so one outside that range may be further off."], "caution": "Some of these results are doubtful; see the notes after them.", "structure": {"cell": {"a": 3.303, "c": 13.523}, "sites": [["Sc", "2g", 0, 0, 0.1118], ["Sc", "2g", 0, 0, 0.3705], ["Ni", "1c", 0.5, 0.5, 0], ["Au", "1d", 0.5, 0.5, 0.5], ["Au", "2h", 0.5, 0.5, 0.2415]], "relaxed_in": "r²SCAN", "starting_structure": "a calculated one from the Alexandria database"}, "values": {"sites": {"Au1": {"isomer_shift_mm_per_s": null, "quadrupole_splitting_mm_per_s": -0.14, "Vzz_1e21_V_per_m2": -1.28, "asymmetry": 0, "Vzz_axis": "along c"}, "Au2": {"isomer_shift_mm_per_s": null, "quadrupole_splitting_mm_per_s": -0.47, "Vzz_1e21_V_per_m2": -4.41, "asymmetry": 0, "Vzz_axis": "along c"}}}, "ground_state": {"method": "r²SCAN", "program": "dft", "energy_above_hull_meV_per_atom": 17, "magnetic_order": "none"}, "notes_on_the_results": {"notes": ["The parameters are for atoms at rest. Velocities are for the γ ray of 77.3 keV. The splitting has the sign of eQVzz, for the ground level's tabulated quadrupole moment Q of +547 mb (Stone, IAEA, INDC(NDS)-0833, 2021). A site's number counts its element's sites in the structure's order.", "At Au1 the isomer shift comes out as +5.77 mm/s.", "At Au1, a coarser mesh of k-points changes the quadrupole splitting by 0.03 mm/s.", "At Au2 the isomer shift comes out as +5.82 mm/s.", "At Au2, a coarser mesh of k-points changes the quadrupole splitting by 0.04 mm/s.", "By Löwdin's projections in the DFT code, Au1's d orbitals hold 9.60 electrons, and dxy + dx²−y² − (dxz + dyz)/2 − dz² is +0.01, with z along the axis of Vzz; Au2's d orbitals hold 9.60 electrons, and dxy + dx²−y² − (dxz + dyz)/2 − dz² is +0.01, with z along the axis of Vzz. These counts move charge from anions to cations, so they compare only between sites with like neighbours, and to about 0.03 electron. A positive imbalance makes Vzz more positive, but uneven p orbitals, which aren't counted, often outweigh it.", "The isomer shift is against a source in Pt, from the density at the nucleus by a straight line that is fitted to the measured shifts of 12 sites. It misses those by nearly a fifth of their range, so the shift isn't given as a value."]}, "run_times": {"this_property": ["r²SCAN single point with electric field gradients (8 atoms, 2,592 k-points): 72 s on 4 vCPUs (Intel Xeon).", "r²SCAN single point with electric field gradients on a coarser k-mesh as a check (8 atoms, 1,350 k-points): 67 s on 4 vCPUs (Intel Xeon).", "r²SCAN single point (8 atoms, 676 k-points): 34 s on 4 vCPUs (AMD EPYC).", "Together these used 12 vCPU-minutes."]}}